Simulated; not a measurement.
{"material": "P4₂/mnm TiO₂(100) on Fm-3m TiN(100)", "what": "A dielectric film's permittivity, and the inverse capacitance of its ideal interface, calculated in r²SCAN+rVV10", "check_against_measurements": "The interface capacitance from this method failed its check against measurements, so it is only an ideal, abrupt interface's and shouldn't be taken for a real device's. On six measured capacitors it did worse than guessing, being about 60 m²/F too low for two of amorphous Al₂O₃, for which sapphire stood in, and from 7 too low to 9 too high for the others. The permittivities were far better than guessing, but also missed the bars that were set beforehand: the static one through a few crystals with soft modes, and the electronic one narrowly.", "cell": {"method": "Both lattices are from r²SCAN+rVV10 in VASP, and the electrode is strained to fit the film. This is the pair's smallest fit, whose faces needn't be those that would grow. The learned potential PET-MAD, with D3's dispersion, relaxed 32 placings and chose the endings and how the two lie. r²SCAN+rVV10 in our DFT code then relaxed the stack to 0.01 eV/Å, within any symmetry that it nearly had, and with the electrode's last 3 Å held where that potential left it. The DFT runs have no spin. It wasn't searched for unstable modes, and nothing tests whether the two would react.", "film": {"bulk_lattice_lengths_A": [4.587, 4.587, 2.957], "atoms": 60, "thickness_between_outer_atoms_A": 22.6, "plane_at_the_interface_before_relaxing": "2 O"}, "electrode": {"bulk_lattice_lengths_A": [4.233, 4.233, 4.233], "atoms": 30, "thickness_between_outer_atoms_A": 8.6, "plane_at_the_interface_before_relaxing": "3 Ti and 3 N", "strain_in_the_plane": "+2.2% and −1.2%"}, "shortest_distance_across": "2.00 Å, from the electrode's Ti to the film's O"}, "with_frozen_ions": {"method": "r²SCAN+rVV10, with electrons and then holes drawn in by a charged sheet over the film. The ions are frozen.", "program": "our DFT code", "no_value": "The gate changed the filling of the film's own levels by more than our limit, which is 2% of the added carriers, with both electrons and holes. That says nothing of a real stack's leakage, since this functional's gaps are too narrow and the levels may belong to the film's cut faces."}, "bulk_crystal": {"method": "The dielectric response of the film's bulk crystal in r²SCAN+rVV10, along the film's normal, at 0 K and in a fixed cell", "program": "our DFT code", "known_error": "Against measurements, the electronic value was 5% too high on average (41 crystals). The static one was a median of 5% off (43), but up to 60% too high where a mode is soft, and over three times too high in rutile.", "warnings": ["Some of these results are doubtful; see the notes after them."], "pressure_at_this_lattice_GPa": -1.0, "static_permittivity": 311.0, "electronic_permittivity": 6.61, "notes_on_the_results": {"warnings": ["The static dielectric tensor may be off by 0.2% because a polar mode is soft. Rerun with .accuracy('high') and without any SCF tolerance, then compare the two tensors."]}}, "structure": {"about": "As relaxed above. The first 60 atoms are the film's.", "cell_in_the_plane_A": [[2.957, 0.0], [0.0, 9.175]], "symbols": "O Ti O O Ti O O Ti O O Ti O O Ti O O Ti O O Ti O O Ti O O Ti O O Ti O O Ti O O Ti O O Ti O O Ti O O Ti O O Ti O O Ti O O Ti O O Ti O O Ti O Ti N Ti N Ti N Ti N Ti N Ti N Ti N Ti N Ti N Ti N Ti N Ti N Ti N Ti N Ti N", "positions_A": "2.96 1.72 39.08; 1.48 2.22 38.11; 0.00 3.42 37.33; 1.48 1.03 36.73; 2.96 9.15 35.88; 1.48 3.75 34.98; 0.00 1.46 34.44; 1.48 2.29 33.54; 0.00 3.26 32.66; 1.48 0.96 32.15; 0.00 0.01 31.27; 1.48 3.74 30.37; 0.00 1.44 29.86; 1.48 2.33 29.00; 0.00 3.24 28.07; 1.48 0.96 27.56; 0.00 0.04 26.72; 1.48 3.71 25.76; 0.00 1.43 25.24; 1.48 2.31 24.40; 0.00 3.26 23.46; 1.48 0.91 22.95; 0.00 -0.03 22.13; 1.48 3.79 21.22; 0.00 1.48 20.74; 1.48 2.37 19.97; 2.96 3.35 18.97; 1.48 1.14 18.47; 2.96 0.16 17.66; 1.48 3.61 16.57; 2.96 6.30 39.08; 1.48 6.81 38.11; 0.00 8.01 37.33; 1.48 5.61 36.73; 2.96 4.56 35.87; 1.48 8.34 34.98; 0.00 6.05 34.44; 1.48 6.89 33.56; 0.00 7.85 32.67; 1.48 5.55 32.15; 0.00 4.61 31.29; 1.48 8.32 30.36; 0.00 6.02 29.85; 1.48 6.90 28.97; 0.00 7.83 28.06; 1.48 5.53 27.55; 0.00 4.59 26.70; 1.48 8.32 25.77; 0.00 6.01 25.26; 1.48 6.94 24.45; 0.00 7.83 23.48; 1.48 5.60 22.94; 0.00 4.65 22.18; 1.48 8.28 21.09; 2.96 6.00 20.51; 1.48 6.90 19.74; 2.96 7.88 18.72; 1.48 5.62 18.07; 0.00 4.43 17.55; 1.48 9.03 16.45; 1.48 0.27 6.18; 0.00 7.92 6.00; 0.00 7.92 8.17; 1.48 0.27 8.16; 1.48 0.28 10.26; 0.00 7.92 10.26; 2.96 7.95 12.34; 1.48 0.29 12.39; 1.48 0.25 14.49; 2.96 7.88 14.40; 1.48 6.39 6.18; 0.00 4.86 6.00; 0.00 4.86 8.17; 1.48 6.39 8.16; 1.48 6.39 10.26; 0.00 4.86 10.28; 2.96 4.82 12.38; 1.48 6.39 12.36; 1.48 6.41 14.33; 2.96 4.91 14.50; 1.48 3.33 6.18; 0.00 1.80 6.00; 0.00 1.80 8.17; 1.48 3.33 8.16; 1.48 3.33 10.27; 0.00 1.81 10.28; 2.96 1.82 12.40; 1.48 3.33 12.42; 1.48 3.33 14.57; 2.96 1.80 14.52"}, "run_times": ["structure search with the learned potential PET-MAD and D3 (90 atoms): 116 s on 16 vCPUs (AMD EPYC).", "r²SCAN+rVV10 relaxation of the stack in our DFT code (90 atoms): 322 s on 16 vCPUs (Intel Xeon).", "r²SCAN+rVV10 gating of the stack with frozen ions in our DFT code, 2 runs (90 atoms): 280 to 364 s each on 16 vCPUs (AMD EPYC).", "r²SCAN+rVV10 dielectric response of the bulk crystal in our DFT code (6 atoms): 30 s on 16 vCPUs (Intel Xeon)."]}